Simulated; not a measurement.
{"material": "amorphous SiO₂/largely crystalline HfO₂ with an oxide layer of 75% Mo and 25% La", "family": "dipole layers between amorphous silica and largely crystalline hafnia", "design": {"dopant": "Mo", "codopant": "La", "share": 25}, "added_cations_1e14_per_cm2": {"La": 1.81, "Mo": 5.44}, "method": "Learned potentials made this structure. NEP89 quenched the two films, and PET-MAD relaxed them, and then, with every mass set to 25 u, melted the middle of the stack at 5000 K, held it at 3200 K for 4.5 ps, cooled it to 1400 K in 9 ps and then to 100 K, and relaxed it. r²SCAN at 500 eV (PAW, Γ point, dipole correction) then relaxed it for up to 12 steps, towards 0.12 eV/Å. Atoms tagged 0 stayed where the potentials put them, and those tagged 2 moved as one body. The undoped stacks' and crystalline oxides' values were calculated beforehand in the DFT code, with the same PAW files. A threshold shift is the vacuum step of a blank, which is the same stack with a layer of HfO₂, less this stack's.", "check_against_measurements": "This method missed its check: for six elements, differences between mean shifts were 0.32 V off, where 0.25 was allowed and predicting no change gives 0.44. That supports a large change's direction, and not its size. The other quantities are unchecked. No measured shift was compared for Mo.", "limits": "There is no silicon channel, gate metal or fixed charge, and the layer was put at the interface by hand. The potentials have no explicit long-range electrostatics. PET-MAD's energies favour large dipoles more than r²SCAN's do, so it probably exaggerates differences between layers. The slab's free faces can set its gap. The melt's height is fixed by an assumed volume for each oxide, which the added thickness mostly repeats.", "note": "This is one small glass. Its step scatters from glass to glass by 0.6 to 1.2 V, depending on the layer, so only the mean of many is a prediction. A state's shares are as the DFT code divides it among the atoms, and another division would give other shares.", "zero_of_the_shifts": "The blank only adds HfO₂ to HfO₂, which should shift nothing, yet its vacuum step lies 0.26 ± 0.05 V from that of the stack with no layer, for an unknown cause. So the zero of these shifts is unsure by about that much, and those from the blank were mostly more negative than the measured ones.", "threshold_shift_of_all_cells_V": {"mean": -0.326, "standard_error": 0.084, "cells": 125, "mean_from_the_stack_with_no_layer": -0.053}, "r2SCAN": {"vacuum_step_hafnia_less_silica_eV": -1.423, "slab_gap_eV": 2.042, "highest_filled_state_shares": {"Si": 0.0, "O": 0.94, "Hf": 0.05, "Mo": 0.0, "La": 0.0}, "lowest_empty_state_shares": {"Si": 0.03, "O": 0.37, "Hf": 0.0, "Mo": 0.61, "La": 0.0}, "threshold_shift_V": -0.409, "largest_force_left_eV_per_angstrom": 0.077, "dopants": {"La": {"effective_coordination_number": 5.93, "oxygen_bond_angstrom": 2.48, "share_of_its_oxygens_on_Si": 0.0, "share_of_its_oxygens_on_Hf": 0.5}, "Mo": {"effective_coordination_number": 4.08, "oxygen_bond_angstrom": 1.791, "share_of_its_oxygens_on_Si": 0.19, "share_of_its_oxygens_on_Hf": 0.38}}, "Si_O_Si_bridges": 45, "oxygens_on_one_Si": 6, "O_O_bonds": 0}, "structure_from_the_learned_potentials": {"cell_angstrom": [10.5, 10.5, 31.0], "elements": "Si O O O O Si O Si O O O O O O O O Si O O O O Si Si O Si Si Si Si O O O O O O O O O Si O O O Si Si O O O Si O Si Si Si Si O O Si O O O O O O O Si Si O O Si Si O Si O O Hf O O O Hf O O Hf O Hf Hf Hf O O O Hf Hf Hf O O O O O O O O O O O Hf O Hf Hf O O O Hf Hf O Hf O Hf O O O O O Hf Hf O O O O O Hf O O O O Hf Hf O Hf O O O O O O O Hf Hf O O O Mo O O O O O O O O La O Mo O Mo Mo O O O O La O Mo O O O Mo", "tags": "11111001100110100000000001110111011111111100100110011011011010110000000121211111112121121212121212212222112111111121222221222111221221112222122211111111111111111111111111111", "positions_angstrom": [[1.893, 9.558, 11.465], [6.24, 3.845, 11.82], [2.248, 7.943, 20.374], [0.358, 9.629, 11.923], [4.243, 0.451, 10.498], [8.188, 0.898, 7.061], [1.486, 5.811, 5.412], [3.642, 1.219, 11.8], [2.396, 7.994, 11.315], [5.612, 6.841, 7.409], [10.018, 4.666, 8.671], [8.196, 3.113, 10.259], [8.536, 3.724, 14.217], [2.063, 1.444, 8.032], [8.908, 8.926, 10.423], [3.98, 1.221, 6.084], [5.26, 0.381, 6.654], [0.76, 6.857, 7.728], [5.217, 0.581, 8.255], [10.128, 4.132, 6.165], [8.543, 2.496, 7.388], [6.962, 6.324, 8.207], [1.515, 7.2, 6.321], [6.756, 0.891, 6.249], [4.861, 9.972, 9.363], [1.576, 6.573, 11.341], [9.36, 2.162, 10.933], [7.669, 2.65, 15.031], [9.312, 0.175, 6.087], [2.708, 2.616, 11.744], [8.437, 5.153, 11.916], [7.911, 2.619, 16.608], [3.102, 7.544, 6.535], [5.176, 3.84, 17.086], [4.899, 1.73, 12.666], [2.76, 0.016, 12.452], [6.263, 9.38, 9.964], [0.973, 4.616, 14.989], [1.823, 10.282, 10.01], [10.374, 1.573, 9.78], [6.826, 5.438, 9.664], [5.426, 3.205, 13.075], [1.259, 4.335, 6.126], [4.125, 8.691, 8.67], [1.648, 5.82, 9.92], [7.865, 5.227, 7.342], [2.407, 1.551, 6.402], [0.012, 7.029, 11.583], [9.362, 4.326, 12.982], [0.943, 5.465, 8.549], [9.067, 4.085, 7.42], [7.741, 9.147, 9.347], [6.172, 2.987, 14.493], [0.387, 9.993, 7.951], [9.775, 8.47, 11.691], [8.161, 1.23, 14.363], [1.448, 0.438, 5.706], [8.659, 0.912, 11.774], [6.837, 6.096, 17.749], [7.754, 7.709, 8.64], [10.058, 3.132, 12.071], [8.077, 10.421, 8.406], [7.399, 4.44, 10.845], [2.651, 3.896, 12.802], [0.643, 8.482, 5.769], [5.111, 9.277, 6.33], [0.287, 9.986, 6.328], [4.492, 8.036, 7.213], [2.027, 2.975, 5.668], [0.948, 0.635, 8.952], [1.867, 4.512, 7.629], [2.118, 5.358, 12.286], [8.427, 9.696, 24.049], [1.734, 1.035, 19.214], [4.546, 9.69, 25.536], [8.619, 3.022, 21.861], [9.369, 1.02, 21.335], [4.903, 4.816, 19.733], [3.774, 9.827, 18.124], [7.035, 4.595, 21.173], [7.398, 3.814, 19.402], [4.218, 7.954, 21.421], [0.592, 0.935, 25.146], [0.519, 7.972, 21.435], [7.312, 0.948, 23.766], [1.421, 8.332, 13.805], [4.331, 0.881, 20.184], [5.844, 0.942, 25.16], [2.876, 8.048, 18.413], [3.184, 6.181, 24.055], [2.554, 3.59, 17.966], [1.738, 9.683, 25.574], [8.444, 5.95, 21.886], [4.547, 6.184, 25.537], [2.0, 5.871, 15.214], [1.739, 6.18, 25.574], [10.407, 5.197, 13.878], [6.992, 6.196, 25.588], [1.742, 2.681, 25.573], [6.094, 6.565, 21.341], [4.597, 4.44, 23.572], [0.595, 7.933, 25.151], [4.593, 0.938, 23.574], [0.594, 4.433, 25.15], [7.714, 2.06, 18.545], [3.185, 9.723, 22.001], [4.55, 2.692, 25.529], [10.156, 4.32, 19.366], [5.59, 1.134, 21.629], [7.618, 7.968, 21.258], [0.506, 10.155, 21.326], [2.152, 0.885, 21.155], [4.627, 7.942, 19.479], [3.744, 4.328, 21.285], [9.84, 0.947, 23.562], [3.439, 6.152, 21.998], [9.844, 7.941, 23.567], [4.597, 7.932, 23.577], [9.797, 9.696, 25.52], [5.843, 4.443, 25.162], [8.43, 6.196, 24.055], [7.313, 8.68, 19.448], [7.315, 7.944, 23.769], [6.992, 2.694, 25.582], [6.989, 9.694, 25.579], [8.49, 9.697, 22.006], [0.038, 4.28, 21.462], [5.688, 3.178, 21.645], [2.066, 0.933, 23.758], [9.798, 6.191, 25.528], [3.202, 2.504, 21.98], [8.428, 2.697, 24.051], [3.183, 9.684, 24.057], [0.855, 9.077, 18.374], [5.62, 9.774, 19.137], [0.678, 6.085, 21.902], [9.841, 4.444, 23.566], [2.07, 7.931, 23.765], [7.314, 4.45, 23.771], [2.066, 4.432, 23.76], [0.593, 2.281, 21.549], [9.8, 2.692, 25.522], [5.845, 7.94, 25.164], [3.182, 2.684, 24.052], [10.206, 7.617, 15.942], [6.176, 8.828, 17.258], [9.5, 7.745, 20.233], [1.151, 4.572, 18.345], [1.789, 3.478, 14.156], [5.798, 9.409, 21.361], [9.587, 1.406, 19.304], [9.157, 10.274, 17.521], [1.121, 0.882, 16.692], [4.736, 0.292, 15.552], [0.451, 4.292, 16.516], [7.277, 1.085, 20.513], [8.726, 7.954, 17.851], [7.354, 9.433, 14.854], [0.326, 0.261, 18.089], [2.444, 8.468, 16.386], [5.285, 5.315, 17.981], [7.905, 10.339, 13.172], [1.954, 4.364, 20.31], [6.368, 10.16, 12.579], [4.85, 8.042, 14.828], [8.77, 8.683, 12.957], [3.736, 1.509, 17.428], [1.416, 6.294, 18.227], [5.692, 9.303, 15.587], [4.159, 4.17, 13.314], [3.972, 6.405, 17.497], [6.056, 1.026, 18.117], [1.356, 7.602, 15.321]]}, "structure_after_r2SCAN": {"cell_angstrom": [10.5, 10.5, 31.0], "elements": "Si O O O O Si O Si O O O O O O O O Si O O O O Si Si O Si Si Si Si O O O O O O O O O Si O O O Si Si O O O Si O Si Si Si Si O O Si O O O O O O O Si Si O O Si Si O Si O O Hf O O O Hf O O Hf O Hf Hf Hf O O O Hf Hf Hf O O O O O O O O O O O Hf O Hf Hf O O O Hf Hf O Hf O Hf O O O O O Hf Hf O O O O O Hf O O O O Hf Hf O Hf O O O O O O O Hf Hf O O O Mo O O O O O O O O La O Mo O Mo Mo O O O O La O Mo O O O Mo", "tags": "11111001100110100000000001110111011111111100100110011011011010110000000121211111112121121212121212212222112111111121222221222111221221112222122211111111111111111111111111111", "positions_angstrom": [[1.891, 9.553, 11.453], [6.132, 3.89, 11.73], [1.939, 8.13, 20.199], [0.356, 9.666, 11.893], [4.238, 0.456, 10.492], [8.188, 0.898, 7.061], [1.486, 5.811, 5.412], [3.618, 1.218, 11.791], [2.37, 7.986, 11.296], [5.612, 6.841, 7.409], [10.018, 4.666, 8.671], [8.136, 3.076, 10.246], [8.55, 3.524, 14.055], [2.063, 1.444, 8.032], [8.885, 8.977, 10.426], [3.98, 1.221, 6.084], [5.26, 0.381, 6.654], [0.76, 6.857, 7.728], [5.217, 0.581, 8.255], [10.128, 4.132, 6.165], [8.543, 2.496, 7.388], [6.962, 6.324, 8.207], [1.515, 7.2, 6.321], [6.756, 0.891, 6.249], [4.861, 9.972, 9.363], [1.513, 6.586, 11.326], [9.32, 2.138, 10.915], [7.525, 2.688, 14.951], [9.312, 0.175, 6.087], [2.637, 2.583, 11.728], [8.382, 5.127, 11.876], [7.766, 2.768, 16.517], [3.102, 7.544, 6.535], [4.994, 4.036, 16.956], [4.86, 1.779, 12.65], [2.772, -0.012, 12.448], [6.257, 9.371, 9.948], [0.851, 4.577, 14.966], [1.837, 10.291, 10.002], [10.332, 1.537, 9.763], [6.801, 5.437, 9.635], [5.332, 3.29, 13.002], [1.259, 4.335, 6.126], [4.125, 8.691, 8.67], [1.653, 5.826, 9.911], [7.865, 5.227, 7.342], [2.407, 1.551, 6.402], [-0.052, 7.06, 11.503], [9.336, 4.285, 12.895], [0.943, 5.465, 8.549], [9.067, 4.085, 7.42], [7.733, 9.15, 9.338], [6.083, 3.198, 14.423], [0.387, 9.993, 7.951], [9.756, 8.52, 11.689], [7.792, 1.166, 14.4], [1.448, 0.438, 5.706], [8.614, 0.938, 11.824], [6.611, 6.321, 17.612], [7.754, 7.709, 8.64], [10.091, 3.159, 11.952], [8.077, 10.421, 8.406], [7.348, 4.424, 10.804], [2.536, 3.884, 12.76], [0.643, 8.482, 5.769], [5.111, 9.277, 6.33], [0.287, 9.986, 6.328], [4.492, 8.036, 7.213], [2.027, 2.975, 5.668], [0.948, 0.635, 8.952], [1.867, 4.512, 7.629], [1.971, 5.34, 12.272], [8.085, 9.897, 23.872], [1.405, 1.276, 19.019], [4.204, 9.89, 25.358], [8.292, 3.221, 21.689], [9.051, 1.213, 21.156], [4.667, 5.052, 19.635], [3.437, 10.03, 17.957], [6.719, 4.799, 20.995], [7.086, 4.025, 19.225], [3.909, 8.149, 21.253], [0.25, 1.136, 24.969], [0.195, 8.164, 21.244], [6.97, 1.148, 23.588], [1.213, 8.135, 13.664], [4.034, 1.103, 19.984], [5.501, 1.143, 24.982], [2.588, 8.223, 18.251], [2.842, 6.381, 23.878], [2.433, 3.796, 17.915], [1.395, 9.883, 25.396], [8.143, 6.12, 21.698], [4.204, 6.385, 25.359], [1.861, 5.833, 15.24], [1.396, 6.381, 25.396], [10.304, 5.18, 13.849], [6.649, 6.397, 25.41], [1.399, 2.882, 25.395], [5.797, 6.821, 21.181], [4.254, 4.641, 23.394], [0.252, 8.134, 24.973], [4.25, 1.138, 23.397], [0.251, 4.634, 24.972], [7.401, 2.248, 18.419], [2.874, 9.937, 21.818], [4.207, 2.893, 25.351], [9.893, 4.505, 19.23], [5.251, 1.332, 21.464], [7.32, 8.197, 21.029], [0.195, 10.351, 21.143], [1.822, 1.095, 20.956], [4.326, 8.152, 19.317], [3.472, 4.519, 21.152], [9.497, 1.148, 23.385], [3.128, 6.348, 21.823], [9.501, 8.142, 23.389], [4.254, 8.133, 23.4], [9.454, 9.897, 25.343], [5.501, 4.643, 24.984], [8.087, 6.397, 23.877], [7.03, 8.953, 19.236], [6.972, 8.145, 23.592], [6.65, 2.894, 25.404], [6.647, 9.895, 25.401], [8.172, 9.893, 21.826], [-0.298, 4.492, 21.302], [5.382, 3.377, 21.502], [1.723, 1.133, 23.581], [9.456, 6.392, 25.35], [2.902, 2.686, 21.805], [8.085, 2.898, 23.873], [2.84, 9.884, 23.879], [0.575, 9.278, 18.195], [5.29, 9.986, 18.962], [0.374, 6.288, 21.735], [9.499, 4.645, 23.388], [1.728, 8.132, 23.588], [6.972, 4.65, 23.593], [1.724, 4.633, 23.582], [0.271, 2.475, 21.368], [9.458, 2.893, 25.345], [5.503, 8.141, 24.986], [2.84, 2.885, 23.874], [9.983, 7.582, 15.834], [5.773, 8.971, 17.088], [9.191, 7.932, 20.032], [0.95, 4.691, 18.268], [1.7, 3.458, 14.132], [5.485, 9.625, 21.174], [9.258, 1.528, 19.115], [8.913, 10.454, 17.235], [0.897, 1.048, 16.484], [4.534, 0.426, 15.33], [0.279, 4.236, 16.457], [6.952, 1.305, 20.362], [8.389, 8.168, 17.578], [7.116, 9.297, 14.739], [0.048, 0.448, 17.864], [2.164, 8.56, 16.224], [5.077, 5.5, 17.863], [7.76, 10.317, 13.15], [1.668, 4.535, 20.184], [6.275, 10.126, 12.435], [4.486, 8.165, 14.639], [8.768, 8.738, 12.961], [3.432, 1.692, 17.214], [1.198, 6.411, 18.064], [5.392, 9.386, 15.388], [4.041, 4.218, 13.233], [3.769, 6.577, 17.365], [5.77, 1.207, 17.918], [1.142, 7.538, 15.237]]}, "run_times": ["melt and quench of 2 cells with the learned potential PET-MAD, 64 runs (173 atoms): 2,351 to 5,609 s each on 4 vCPUs (AMD EPYC, Intel Xeon).", "r²SCAN relaxation, 127 runs (173 atoms): 161 to 933 s each on 16 vCPUs (AMD EPYC, Intel Xeon).", "HSE06 single point, 4 runs (173 atoms): 524 to 1,061 s each on 16 vCPUs (AMD EPYC, Intel Xeon)."]}